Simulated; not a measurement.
{"formula": "Dy3CuSiSe7", "space_group": "P6_3", "property": "electric field gradients and quadrupole couplings", "method": {"name": "r²SCAN", "program": "our DFT code", "known_error": "In our tests on 74 crystals, 83 quadrupole couplings of various elements lay typically 10% from the measured ones, and within 25% four times in five, though small ones can be far off."}, "notes": ["The gradients are for atoms at rest. Vzz is the tensor's principal value of largest size. A coupling is the size of eQVzz/h, for the isotope's tabulated quadrupole moment Q (Stone, IAEA, INDC(NDS)-0833, 2021). A site's number counts its element's sites in the structure's order.", "Any hyperfine field from the 4f moments of Dy is left out.", "The remaining notes are on the crystal's structure and ground state.", "Dy is calculated as trivalent, with its 4f electrons held in the core, so their moment and levels are left out. Its PAW file is pslibrary's, regenerated with an added f projector that was set by agreement with VASP.", "r²SCAN puts Cu's and Ag's filled d levels too high, so such a compound's gap is typically 0.6 to 1.1 eV too narrow, and can close."], "caution": "Some of these results are doubtful; see the notes after them.", "structure": {"cell": {"a": 10.275, "c": 6.025}, "sites": [["Dy", "6c", 0.135, 0.3566, 0], ["Cu", "2a", 0, 0, 0.4453], ["Si", "2b", "1/3", "2/3", 0.5902], ["Se", "2b", "1/3", "2/3", 0.216], ["Se", "6c", 0.101, 0.2606, 0.4628], ["Se", "6c", 0.1006, 0.5778, 0.7431]], "relaxed_in": "r²SCAN", "starting_structure": "a calculated one from the Materials Project"}, "values": {"sites": {"Dy": {"Vzz_1e21_V_per_m2": null}, "Cu": {"Vzz_1e21_V_per_m2": 8.1, "asymmetry": 0.0, "Vzz_axis": "along c", "isotope": "63Cu", "quadrupole_coupling_size_MHz": 43.1, "highest_NQR_line_MHz": 21.5}, "Si": {"Vzz_1e21_V_per_m2": -0.66, "asymmetry": 0.0}, "Se1": {"Vzz_1e21_V_per_m2": 24.4, "asymmetry": 0.0}, "Se2": {"Vzz_1e21_V_per_m2": 5.16, "asymmetry": 0.89}, "Se3": {"Vzz_1e21_V_per_m2": 24.5, "asymmetry": 0.13}}}, "ground_state": {"method": "r²SCAN", "program": "our DFT code", "energy_above_hull_meV_per_atom": 0, "magnetic_order_without_4f_moments": "none"}, "notes_on_the_results": {"notes": ["In 10²¹ V/m², Vzz comes out as −10.3 (asymmetry 0.67) at Dy. That isn't given as a value, since the 4f electrons are frozen as a round shell, which leaves out their own gradient.", "By Löwdin's projections, Cu's d orbitals hold 9.78 electrons, and dxy + dx²−y² − (dxz + dyz)/2 − dz² is −0.09, with z along the axis of Vzz. These counts move charge from anions to cations, so they compare only between sites with like neighbours, and to about 0.03 electron. A positive imbalance makes Vzz more positive, but uneven p orbitals, which aren't counted, often outweigh it.", "Where the asymmetry is near 1, Vzz's sign and axis say little."]}, "run_times": {"this_property": ["Our DFT code, r²SCAN single point with electric field gradients (24 atoms, 96 k-points): 46 s on 16 vCPUs (AMD EPYC).", "Our DFT code, r²SCAN single point (24 atoms, 96 k-points): 39 s on 16 vCPUs (AMD EPYC).", "Together these used 23 vCPU-minutes."]}}